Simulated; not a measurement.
{"formula": "CaGe(SO4)3", "space_group": "R3c", "property": "piezoelectric response", "method": {"name": "r²SCAN, from the Berry phases and stresses of strained cells, the Born charges and the vibrations at Γ, at 0 K", "program": "dft", "known_error": "In our tests of r²SCAN on three crystals like wurtzite, d₃₃ was 2 to 20% from the measured one, and a soft crystal's coefficients, or those whose electrons' and atoms' parts largely cancel, can be much further off."}, "notes": ["The coefficients are the independent ones of one domain, in Voigt's notation, with x along a and y in the plane of a and b. e is for a held strain, and d for a free crystal. Both change sign in the inverted crystal.", "The remaining notes are on the crystal's structure and ground state.", "The gap in r²SCAN is typically 20 to 30% too narrow, by our tests."], "caution": "Some of these results are doubtful; see the notes after them.", "values": {"largest_longitudinal_e_C_per_m2": 0.25, "largest_longitudinal_d_pC_per_N": 3.5, "largest_shear_d_pC_per_N": 3.7, "size_of_hydrostatic_d_pC_per_N": 2.4, "largest_longitudinal_g_mV_m_per_N": 60.0, "largest_thickness_coupling_k2_percent": 1.2, "largest_shear_thickness_coupling_k2_percent": 0.5, "largest_clamped_film_e31f_C_per_m2": 0.14, "largest_harvesting_figure_GPa": 0.33, "e_C_per_m2": {"e15": 0.0, "e22": 0.05, "e31": 0.14, "e33": 0.25}, "d_pC_per_N": {"d15": -0.6, "d22": 0.9, "d31": -0.5, "d33": 3.5}, "elastic_constants_GPa": {"C11": 111, "C12": 38.4, "C13": 63.5, "C33": 90.4, "C44": 52.6, "C14": -16.7}}, "structure": {"cell": {"a": 8.476, "c": 21.963}, "sites": [["Ca", "6a", 0, 0, -0.001], ["Ge", "6a", 0, 0, 0.2189], ["S", "18b", 0.0976, 0.3621, 0.2888], ["O", "18b", 0.0347, 0.2869, 0.9809], ["O", "18b", 0.1233, 0.2034, 0.2712], ["O", "18b", 0.1349, 0.482, 0.238], ["O", "18b", 0.2439, 0.4512, 0.3381]], "relaxed_in": "r²SCAN", "starting_structure": "a calculated one from the Materials Project"}, "ground_state": {"method": "r²SCAN", "program": "dft", "energy_above_hull_meV_per_atom": 4, "magnetic_order": "none"}, "notes_on_the_results": {"notes": ["The longitudinal e is largest in size along c, at +0.25 C/m². Of that, −0.09 comes from the electrons with the atoms held, and +0.34 from the atoms' shifts, to which the vibration at 270 cm⁻¹ (54% Ca and 39% O, by kinetic energy) gives +0.42.", "A plate's most nearly longitudinal thickness vibration has a coupling k² of up to 1.2%, with the plate's normal along c. Along it, the static permittivity with the cell held is 6.4, and the stiffness against stretching is 90 GPa. A shear thickness vibration's k² is up to 0.5%, with the normal along (x, y, z) = (0.00, −0.49, 0.87). Its motion is along (x, y, z) = (0.00, 0.81, 0.59), with an e of 0.07 C/m² in size and a stiffness at zero field of 18.9 GPa. The static permittivity along that normal is 6.4.", "In a film that its substrate holds in the plane, the transverse coefficient e₃₁,f, which is the charge on its faces for a stretch in the plane, is up to 0.14 C/m² in size, with the film's normal along (x, y, z) = (0.00, −0.75, 0.66). With that normal, e₃₁,f is +0.14 C/m² for a stretch along (x, y, z) = (0.00, 0.66, 0.75), against +0.05 for one across that. Of the +0.14, −0.01 comes from the electrons with the atoms held, and +0.15 from the atoms' shifts, to which the vibration at 270 cm⁻¹ (54% Ca and 39% O, by kinetic energy) gives +0.23. The harvesting figure e₃₁,f²/ε is up to 0.33 GPa, with the normal along (x, y, z) = (0.00, −0.75, 0.66), where the film's relative permittivity is 6.4.", "In size, the largest longitudinal d is 3.5 pC/N, along c. The largest voltage coefficient g of a plate with electrodes on its faces, which is d over the free crystal's permittivity, both along its normal, is 60.0 mV m/N, along c. The largest shear coefficient of any cut is 3.7 pC/N in size, with the field along (x, y, z) = (0.00, −0.59, 0.80), and the shear in a plane that contains the field. The hydrostatic coefficient, which is the polarisation that an equal pressure on all sides gives, is 2.4 pC/N in size. For a field along the polar axis, in whichever sense gives the larger result, the least of the three principal strain coefficients is −0.5 pC/N. That is no further from zero than its error of 0.8 pC/N, so its sign isn't settled.", "The remaining notes are on the crystal's structure and ground state.", "The crystal's relaxation moved far from the starting structure."]}, "run_times": {"this_property": ["r²SCAN DFPT Γ-point phonons, permittivity and Born charges with their ground state (34 atoms, 3×3×3 k-mesh, further k-points of its own for the field's response): 96 s on 16 vCPUs (Intel Xeon).", "r²SCAN single point with Berry-phase polarisation, 5 runs (34 atoms, 3×3×3 k-mesh): 34 to 58 s each on 4 vCPUs (Intel Xeon), summing to 3.9 min.", "Together these used 41 vCPU-minutes."]}}